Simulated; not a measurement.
{"formula": "Ta3Ga2N", "space_group": "P4_132", "property": "electric field gradients and quadrupole couplings", "method": {"name": "r²SCAN", "program": "dft", "known_error": "In our tests on 74 crystals, 83 quadrupole couplings of various elements lay typically 10% from the measured ones, and within 25% four times in five, though small ones can be far off."}, "notes": ["The gradients are for atoms at rest. Vzz is the tensor's principal value of largest size. A coupling is the size of eQVzz/h, for the isotope's tabulated quadrupole moment Q (Stone, IAEA, INDC(NDS)-0833, 2021).", "Spin–orbit coupling is left out, which can move the gradients at and beside Ta. In our tests it moved some heavy elements' by next to nothing, and Bi's in Bi₂Se₃ by over half."], "caution": "Some of these results are doubtful; see the notes after them.", "structure": {"cell": {"a": 6.98}, "sites": [["Ta", "12d", 0.125, 0.2041, 0.4541], ["Ga", "8c", 0.0689, 0.0689, 0.0689], ["N", "4a", 0.375, 0.375, 0.375]], "relaxed_in": "r²SCAN", "starting_structure": "a calculated one from the Alexandria database"}, "values": {"sites": {"Ta": {"Vzz_1e21_V_per_m2": 26.4, "asymmetry": 0.65, "isotope": "181Ta", "quadrupole_coupling_size_MHz": 2025, "highest_NQR_line_MHz": 415}, "Ga": {"Vzz_1e21_V_per_m2": -4.42, "asymmetry": 0.0, "Vzz_axis": "along ⟨111⟩", "isotope": "69Ga", "quadrupole_coupling_size_MHz": 18.3, "highest_NQR_line_MHz": 9.15}, "N": {"Vzz_1e21_V_per_m2": -0.62, "asymmetry": 0.0, "isotope": "14N", "quadrupole_coupling_size_MHz": 0.306, "highest_NQR_line_MHz": 0.229}}}, "ground_state": {"method": "r²SCAN", "program": "dft", "energy_above_hull_meV_per_atom": 52, "magnetic_order": "none"}, "notes_on_the_results": {"notes": ["Among the atoms of Ga, Vzz lies along 4 different directions.", "By Löwdin's projections, Ga's p orbital along the axis of Vzz holds 0.90 electrons, and the two across it 0.78 each on average. These counts move charge from anions to cations, so they compare only between sites with like neighbours, and to about 0.03 electron. In our tests an imbalance of under 0.2 electron followed the gradient poorly.", "At Ta and N, a coarser mesh of k-points may change the gradient by up to a quarter, or by 0.04 × 10²¹ V/m² where it is small."]}, "run_times": {"this_property": ["r²SCAN single point with electric field gradients (24 atoms, 9×9×9 k-mesh): 20 s on 16 vCPUs (AMD EPYC).", "r²SCAN single point with electric field gradients (24 atoms, 256 k-points): 36 s on 4 vCPUs (AMD EPYC).", "r²SCAN single point (24 atoms, 256 k-points): 65 s on 4 vCPUs (AMD EPYC).", "Together these used 12 vCPU-minutes."]}}